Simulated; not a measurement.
{"formula": "Cs2Zr(IO3)6", "space_group": "R-3", "property": "refractive index and optical absorption", "method": {"name": "r²SCAN by independent particles, moved to HSE06's gap, without excitons, local fields, phonons or spin–orbit coupling", "program": "dft", "known_error": "In our tests on 54 crystals with direct gaps over 1.2 eV, it missed the refractive index measured below the gap by 3% on average, while Abbe numbers were about a quarter too high, and absorption near the edge was often only half the measured."}, "notes": ["If p, d or f levels of I form a band edge, spin–orbit coupling mixes them, which can brighten a weak or forbidden transition, though not one that parity forbids.", "Coordinates of k are in the reciprocal axes of the conventional cell.", "The remaining notes are on the crystal's structure and ground state.", "The gap in r²SCAN is typically 20 to 30% too narrow, by our tests."], "caution": "Some of these results are doubtful; see the notes after them.", "structure": {"cell": {"a": 11.858, "c": 11.83}, "sites": [["Cs", "6c", 0, 0, 0.3377], ["Zr", "3a", 0, 0, 0], ["I", "18f", 0.0187, 0.398, 0.7788], ["O", "18f", 0.0371, 0.1537, 0.1076], ["O", "18f", 0.0362, 0.5793, 0.3574], ["O", "18f", 0.0601, 0.5416, 0.1297]], "relaxed_in": "r²SCAN", "starting_structure": "a measured one from the Crystallography Open Database"}, "values": {"refractive_index_at_long_wavelengths": 1.93, "electronic_permittivity": 3.73, "refractive_index_at_589_nm": 1.98, "refractive_index_at_589_nm_by_polarisation": {"across c": 1.95, "along c": 2.04}, "birefringence_at_long_wavelengths": 0.088, "birefringence_at_589_nm": 0.093, "abbe_number": 26, "onset_of_direct_absorption_at_1_per_μm_eV": 4.97, "onset_above_band_gap_eV": 0.22, "onset_of_direct_absorption_at_10_per_μm_eV": 5.0, "direct_absorption_at_589_nm_per_μm": 0, "efficiency_of_an_ideal_solar_cell_0.5_μm_thick_by_direct_absorption_percent": 0.0}, "ground_state": {"method": "r²SCAN", "program": "dft", "energy_above_hull_meV_per_atom": 0, "magnetic_order": "none"}, "notes_on_the_results": {"notes": ["Every transition is moved up by 0.91 eV, which makes the least direct gap 4.97 eV, as in HSE06. The band gap in HSE06 is 4.76 eV, and without phonons nothing is absorbed between the two.", "The transition across r²SCAN's least direct gap, at a point near k = (0.17, −0.05, 0.04), is weak: its Kane energy 2|p|²/m is 0.40 eV, as a mean over polarisations (0.01 across c and 1.2 along c). The first transition at that point whose mean Kane energy is 1 eV or more lies 0.33 eV higher. But absorption is strong just above that gap, so the transition across the least direct gap doesn't describe the edge.", "Up to 12 eV, the mean ε₂, smoothed by 0.1 eV, has peaks of 4.0 at 5.4 eV, 4.7 at 6.8 eV and 3.3 at 9.1 eV.", "Spin–orbit coupling, which is left out, narrows the least direct gap by 0.12 eV, and may move the onsets by as much.", "The onsets share the error of HSE06's gap. In our tests on crystals other than halides to which it gave 4 to 6 eV, HSE06 missed 14 measured band gaps by 0.4 eV on average, nearly always too narrow, and 28 edges of absorption by as much, either way."]}, "run_times": {"this_property": ["HSE06 single point with band energies (27 atoms, 3×3×3 k-mesh, bands at 6 k-points): 61 s on 16 vCPUs (AMD EPYC).", "r²SCAN single point with independent-particle optics (27 atoms, 54 k-points, 101 empty bands, k·p interpolation between the k-points): 26 min on 4 vCPUs (AMD EPYC).", "r²SCAN single point with independent-particle optics (27 atoms, 54 k-points, 1 k-point for the optics, 57 empty bands): 17 s on 16 vCPUs (AMD EPYC).", "Together these used 2.0 vCPU-hours."]}}